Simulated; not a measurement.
{"formula": "Rb2KSbF6", "space_group": "R3", "property": "Mössbauer parameters", "of": {"nucleus": "121Sb"}, "method": {"name": "r²SCAN", "program": "dft", "known_error": "In our tests its isomer shifts missed 16 measured ones by 0.5 mm/s on average, and its quadrupole couplings missed 83 measured ones of various elements, three of them Sb's, by 10% in the median."}, "notes": ["The parameters are for atoms at rest. Velocities are for the γ ray of 37.13 keV. The coupling is eQVzz, for the ground level's tabulated quadrupole moment Q of −543 mb (Stone, IAEA, INDC(NDS)-0833, 2021).", "The isomer shift is against InSb, from the density at the nucleus by a straight line that is fitted to the measured shifts of 16 sites. In our tests that line put InSb itself at +0.47 mm/s, and not at zero. How well it ranks similar crystals hasn't been tested.", "Spin–orbit coupling is left out, which can move the gradients at and beside Sb. In our tests it moved some heavy elements' by next to nothing, and Bi's in Bi₂Se₃ by over half.", "The remaining notes are on the crystal's structure and ground state.", "The gap of a halide in r²SCAN is typically 25 to 35% too narrow, by our tests."], "structure": {"cell": {"a": 6.723, "c": 15.042}, "sites": [["Rb", "3a", 0, 0, 0], ["Rb", "3a", 0, 0, 0.4954], ["K", "3a", 0, 0, 0.2451], ["Sb", "3a", 0, 0, 0.7498], ["F", "9b", 0.0789, 0.3583, 0.7976], ["F", "9b", 0.1368, 0.7266, 0.3273]], "relaxed_in": "r²SCAN", "starting_structure": "a calculated one from the Alexandria database"}, "values": {"sites": {"Sb": {"isomer_shift_mm_per_s": -8.18, "quadrupole_coupling_mm_per_s": 8.25, "Vzz_1e21_V_per_m2": -18.8, "asymmetry": 0, "Vzz_axis": "along c"}}}, "ground_state": {"method": "r²SCAN", "program": "dft", "energy_above_hull_meV_per_atom": 53, "magnetic_order": "none"}, "notes_on_the_results": {"notes": ["By Löwdin's projections, Sb's valence shell holds 1.78 s and 1.52 p electrons, of which the p orbital along the axis of Vzz holds 0.60 electrons, and the two across it 0.46 each on average. These counts move charge from anions to cations, so they compare only between sites with like neighbours, and to about 0.03 electron. In our tests an imbalance of under 0.2 electron followed the gradient poorly. In a few test crystals an s electron was worth about −19 mm/s of shift, and a p electron +1."]}, "run_times": {"this_property": ["r²SCAN single point with electric field gradients (10 atoms, 6×6×6 k-mesh): 21 s on 4 vCPUs (Intel Xeon).", "r²SCAN single point (10 atoms, 6×6×6 k-mesh): 33 s on 4 vCPUs (Intel Xeon).", "Together these used 3.6 vCPU-minutes."]}}